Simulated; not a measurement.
{"formula": "Sr2ZnP2", "space_group": "Ibam", "property": "point defect", "of": {"defect": "Zn on P's site"}, "method": {"name": "DD-RSH-CAM supercell at one k-point, with the atoms held where r²SCAN+rVV10 left them after a search in PBEsol, and corrected for its size", "program": "VASP 6.6.1, with our DFT code for the band gap and the permittivities, and pydefect 0.10.1 for the correction"}, "notes": ["Charges from +3 to −3 were calculated, in a supercell of 50 atoms whose images lie 11.6 Å apart. There, at one mean-value k-point, away from Γ, VASP relaxed 23 defect structures with PBEsol, and then, with r²SCAN+rVV10, the best at each charge that the defect held. A relaxation stops, often at its first step in the second functional, once it is predicted to gain under 4 meV more in the first or 8 meV in the second, and that gain is counted. One that runs out of steps may have up to 50 meV left. The size correction (after Kumagai and Oba) uses a static permittivity of 14 to 21 by axis."], "caution": "Some of these results are doubtful; see the notes after them.", "structure": {"cell": {"a": 6.443, "b": 12.456, "c": 6.173}, "sites": [["Sr", "8j", 0.1912, 0.3594, 0], ["Zn", "4a", 0, 0, 0.25], ["P", "8j", 0.2089, 0.1109, 0]], "relaxed_in": "r²SCAN+rVV10", "starting_structure": "a calculated one from the Open Quantum Materials Database"}, "values": {"host_band_gap_eV": 1.62, "stable_charges": [3, 2, 1, 0, -1], "further_charges_may_be_stable": true, "transition_levels": [{"charges": "+3/+2", "above_valence_band_eV": 0.21, "below_conduction_band_eV": 1.41}, {"charges": "+2/+1", "above_valence_band_eV": 0.57, "below_conduction_band_eV": 1.05}, {"charges": "+1/0", "above_valence_band_eV": 1.09, "below_conduction_band_eV": 0.53}, {"charges": "0/-1", "above_valence_band_eV": 1.41, "below_conduction_band_eV": 0.21}]}, "ground_state": {"method": "r²SCAN+rVV10", "program": "our DFT code", "energy_above_hull_meV_per_atom": 0, "magnetic_order": "none"}, "notes_on_the_results": {"notes": ["VASP then ran DD-RSH-CAM on seven of the defect's structures and on the perfect cell, with the atoms held. Those are the states that were stable in r²SCAN or might become so, and the hybrid hasn't tested any other charge. The valence-band top is the perfect cell's highest level, moved by r²SCAN's step from its k-point to the true top, and the gap of 1.6 eV is DD-RSH-CAM's by our DFT code. DD-RSH-CAM's share of exact exchange falls from 100% at short range to 13% at long range, which is the inverse of the crystal's electronic permittivity, and is half way between at 0.4 Å.", "As the Fermi level rises through the gap, the defect's charge goes from +3 to +2, then +1, then 0, then −1. (+3/+2) lies 0.21 eV above the valence-band top and 1.41 eV below the conduction-band bottom. (+2/+1) lies 0.57 eV above the valence-band top and 1.05 eV below the conduction-band bottom. (+1/0) lies 1.09 eV above the valence-band top and 0.53 eV below the conduction-band bottom. (0/−1) lies 1.41 eV above the valence-band top and 0.21 eV below the conduction-band bottom.", "Counting from the valence-band top, the study from r²SCAN+rVV10's energies, in HSE06's gap of 1.4 eV, has (+3/+2) at 0.12 eV; (+2/+1) at 0.47 eV; (+1/0) at 0.88 eV; (0/−1) unsettled at 1.25 eV. That puts (+3/+2) 1.28 eV, (+2/+1) 0.93 eV and (+1/0) 0.52 eV below HSE06's conduction-band bottom. That study's energy at a charge of 0 isn't plain r²SCAN's, whose self-interaction tends to spread a carrier. The trapped electron's energy is taken from its orbital, as calculated in the same structure without that carrier. Not all of that study's levels are settled.", "At a charge of −1, it has 2 Zn at 2.49 Å and 6 Sr at 3.15 to 3.34 Å, where P had 2 Zn at 2.47 Å and 6 Sr at 3.10 to 3.36 Å. At a charge of 0, with one unpaired electron and 39% of the atoms' spin on two Zn, it has 2 Zn at 2.52 to 2.55 Å and 6 Sr at 3.19 to 3.48 Å, where P had 2 Zn at 2.47 Å and 6 Sr at 3.10 to 3.36 Å. At a charge of +1, it has 2 Zn at 2.53 to 2.57 Å and 6 Sr at 3.22 to 3.53 Å, where P had 2 Zn at 2.47 Å and 6 Sr at 3.10 to 3.36 Å. At a charge of +2, with one unpaired electron and 44% of the atoms' spin on one Zn and one P, it has 2 Zn at 2.57 Å and 6 Sr at 3.28 to 3.53 Å, where P had 2 Zn at 2.47 Å and 6 Sr at 3.10 to 3.36 Å. At a charge of +3, it has 2 Zn at 2.61 Å and 6 Sr at 3.27 to 3.47 Å, where P had 2 Zn at 2.47 Å and 6 Sr at 3.10 to 3.36 Å.", "With self-interaction taken out, the study in r²SCAN traps an electron 0.52 eV from the conduction-band bottom, at a charge of 0. Methods can differ by half an eV or more on such a carrier, even on one structure.", "That near the valence-band top, and at so high a charge, (+3/+2) may not lie in the gap at all, given the error of the correction for the cell's size. Not every starting structure settled in the search for a distortion that traps an electron at a charge of +1, so a lower state at a charge of 0 may have been missed.", "No charge more positive than +3 was calculated, though it may reach one, so a level may be missing. Only the nearest neighbours are listed, so longer bonds may be left out.", "In r²SCAN another spin lay about as low at a charge of +1 and −1. The hybrid wasn't run with that spin, so such a charge may be more stable than it seems here.", "The remaining notes are on the crystal's structure and ground state.", "At its size, the gap in r²SCAN+rVV10 is typically 20 to 40% too narrow, by our tests, and can be under half the real one."], "on_the_method": {"known_error": "This sort of defect wasn't checked systematically, but donors' levels deeper than 0.1 eV were 0.4 eV from measured ones on average, and anion vacancies' 0.2 eV."}}, "run_times": {"this_property": ["Our DFT code, r²SCAN DFPT permittivity and Born charges with their ground state (10 atoms, 96 k-points, further k-points of its own for the field's response): 22 s on 16 vCPUs (AMD EPYC).", "Our DFT code, RPA@r²SCAN dielectric matrix at one q-point with its ground state (10 atoms, 4 k-points, 1,033 empty bands, 150 eV screening cutoff): 28 s on 16 vCPUs (Intel Xeon).", "Our DFT code, DD-RSH-CAM single point (10 atoms, 75 k-points): 58 s on 16 vCPUs (Intel Xeon).", "Our DFT code, DD-RSH-CAM's screened stand-in single point with band energies (10 atoms, 75 k-points, bands at 1 k-point): 54 s on 16 vCPUs (Intel Xeon).", "Our DFT code, r²SCAN single point, 2 runs (10 atoms): 10 s (36 k-points) and 14 s (147 k-points) on 4 vCPUs (AMD EPYC).", "Our DFT code, r²SCAN single point with band energies, 2 runs (10 atoms, 36 k-points): 8 s (bands at 8 k-points) and 21 s (bands at 63 k-points) on 4 vCPUs (AMD EPYC).", "Our DFT code, HSE06 single point with band energies (10 atoms, 75 k-points, bands at 1 k-point): 2.1 min on 16 vCPUs (Intel Xeon).", "Our DFT code, r²SCAN single point with band energies (10 atoms, 75 k-points, bands at 4 k-points): 10 s on 4 vCPUs (Intel Xeon).", "Our DFT code, r²SCAN DFPT Γ-point phonons, permittivity and Born charges with their ground state (10 atoms, 96 k-points, further k-points of its own for the field's response): 40 s on 16 vCPUs (Intel Xeon).", "pydefect, finite-size charge corrections, 37 runs: 1 to 2 s each on 4 vCPUs, summing to 41 s.", "Its runs, timed or not, include those on the perfect crystal, and the semilocal search for the defect's structures."]}}